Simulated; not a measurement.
{"formula": "Cr3Am(BO3)4", "space_group": "C2", "property": "magnetic ground state among collinear orders", "method": {"name": "r²SCAN+U (U = 1 eV on Cr)", "program": "dft", "known_error": "On oxides and halides with a U in our tests, it told rightly whether a magnet has a net moment or is an antiferromagnet in 158 of 184, missed measured ordered moments by 0.3 μB on average, and gave an order to 10 of 11 that really have none."}, "notes": ["The moments are spins alone, and a site's is that within a sphere whose radius is about 0.4 of its atom's shortest bond.", "A label such as Cr2 counts that element's sites, in the structure's order.", "The values with spin–orbit coupling rest on a further run, with no atom moved and the spins started along c. All the others leave it out.", "Nearly all the compounds of Am from which the hull is built are copies of like elements' compounds, so a missing competing phase is likelier than usual.", "A partly filled 5f shell has several states in r²SCAN, and a calculation can end in one that is up to 0.1 eV per atom above the lowest, with another gap and another ranking of the magnetic orders. An order of the 5f electrons can distort a crystal far more here than it really does: in our tests it strained a cubic one by 3.5%. In our tests against measurement, r²SCAN bound trivalent americium too weakly, by about 0.8 eV for each Am atom, and tetravalent by 0.4. So it can make americium divalent where it really isn't.", "The moments on americium are the spins alone, without the orbital moment. In trivalent americium, the usual kind, the orbital moment cancels the spin, so americium may really have no moment.", "r²SCAN puts the filled 5f levels of americium too high and the empty ones too low, so the real gap may be much wider than r²SCAN's, as it was by 1.5 to 2 eV in our tests of three dioxides.", "The ground state's two gaps alone don't show whether spin–orbit coupling has inverted the bands.", "With spin–orbit coupling a gap in r²SCAN+U is usually too narrow, unless the bands are inverted, so it needn't be nearer the real one than the gap without."], "caution": "Some of these results are doubtful; see the notes after them.", "structure": {"cell": {"a": 7.35, "b": 9.599, "c": 6.051, "beta": 112.33}, "sites": [["Cr", "2a", 0, 0, 0], ["Cr", "4c", 0.2242, 0.3312, 0.562], ["Am", "2a", 0, 0.5418, 0], ["B", "2b", 0, 0.055, 0.5], ["B", "2b", 0, 0.6115, 0.5], ["B", "4c", 0.2233, 0.274, 0.0614], ["O", "2b", 0, 0.1988, 0.5], ["O", "2b", 0, 0.4667, 0.5], ["O", "4c", 0.0715, 0.9824, 0.353], ["O", "4c", 0.0887, 0.6768, 0.3665], ["O", "4c", 0.1732, 0.346, 0.2242], ["O", "4c", 0.2073, 0.1339, 0.0274], ["O", "4c", 0.2123, 0.8534, 0.086]], "relaxed_in": "r²SCAN+U (U = 1 eV on Cr)", "starting_structure": "a guess, made by putting other elements into another crystal's structure, with its cell estimated from like compounds, by learned potentials and a fit to DFT's volumes"}, "values": {"magnetic_order": "ferromagnetic", "kind_of_order_is_decided_in_this_method": false, "net_moment_μB_per_formula_unit": 15.0, "magnetisation_T": 0.89, "site_moments_μB": {"Cr2": 2.42, "Cr1": 2.44, "Am": 5.49}, "with_spin_orbit": {"sizes_of_spin_moments_μB": {"Cr": 2.43, "Am": 5.32}, "net_spin_moment_μB_per_formula_unit": 14.84}, "without_it_on_the_same_k_points": {"sizes_of_spin_moments_μB": {"Cr": 2.43, "Am": 5.49}, "net_spin_moment_μB_per_formula_unit": 15.0}, "list_of_orders_from_another_structure_or_filling": [{"order": "spins opposed in 2/3 of the Cr–Cr pairs at 3.11 Å, 1/3 of the Am–Cr pairs at 3.77 Å and none of the Am–Am pairs at 6.05 Å", "energy_meV_per_magnetic_atom": -35}, {"order": "spins opposed in 2/3 of the Cr–Cr pairs at 3.11 Å, 2/3 of the Am–Cr pairs at 3.77 Å and none of the Am–Am pairs at 6.05 Å", "energy_meV_per_magnetic_atom": -34}, {"order": "spins opposed in all of the Cr–Cr pairs at 3.11 Å, 2/3 of the Am–Cr pairs at 3.77 Å and 1/3 of the Am–Am pairs at 6.05 Å", "energy_meV_per_magnetic_atom": -33}, {"order": "spins opposed in 1/3 of the Cr–Cr pairs at 3.11 Å, 2/3 of the Am–Cr pairs at 3.77 Å and all of the Am–Am pairs at 6.05 Å", "energy_meV_per_magnetic_atom": -31}, {"order": "parallel spins", "energy_meV_per_magnetic_atom": 0}, {"order": "Am opposed to Cr (spins opposed in none of the Cr–Cr pairs at 3.11 Å, all of the Am–Cr pairs at 3.77 Å and none of the Am–Am pairs at 6.05 Å)", "energy_meV_per_magnetic_atom": 7.5}]}, "ground_state": {"method": "r²SCAN+U", "program": "dft", "energy_above_hull_meV_per_atom": 14}, "notes_on_the_results": {"notes": ["By their coarse meshes of k-points, the list's energies can be several meV off.", "The crystal's relaxation began in space group R32 with 20 atoms in the primitive cell, and didn't keep that symmetry.", "The magnetic order is undecided, since the lowest states are too close to rank with confidence. One of them has a net moment of 9.0 μB per formula unit, and the values are for another. The pairs that O bridges at over 140° are Am–O–Am at 6.05 Å (153°).", "This is the lowest state found from ten collinear starts. The list's distances and energies, per Cr or Am atom, are from rougher runs with fewer k-points, on the structure to which parallel spins first relaxed. With the two compared states relaxed and with the full k-points, the best other state lies 0.7 meV per Cr or Am atom higher. The list leaves out further states, from −33 up. In the list, the states at 0 and +7.5 are metals.", "Parallel spins gain 44 meV per Cr or Am atom by a distortion that changes the crystal's symmetry, to which an opposed order led, and the comparison allows for that. Much of that gain may come from another filling of the f orbitals, and not from the atoms' moves.", "The list is from before parallel spins gained 44 meV per Cr or Am atom, so its differences hold much of that gain, and aren't couplings of the spins."]}}